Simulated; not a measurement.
{"formula": "YOF", "space_group": "F-43m", "property": "surface energy and band edges", "of": {"face": "(1 1 1)", "terminations": ["O, with Y at 0.78 Å beneath it as cut", "F, with Y at 0.78 Å beneath it as cut"]}, "method": {"name": "r²SCAN on a slab", "program": "dft"}, "notes": ["The cut breaks 8.0 Y–F (2.33 Å) and 8.0 Y–O (2.33 Å) bonds per nm², for the two new faces together.", "The slab's two sides differ, so its energy and stress are their means, and any pair of numbers is in the order of the terminations.", "The slab is bare and stoichiometric. A learned potential (PET-OMat) chose its cut.", "The remaining notes are on the crystal's structure and ground state.", "The gap in r²SCAN is typically 20 to 30% too narrow, by our tests."], "caution": "Some of these results are doubtful; see the notes after them.", "values": {"mean_surface_energy_J_per_m2": null, "ionisation_energy_eV": null, "electron_affinity_eV": null}, "structure": {"cell": {"a": 5.382}, "sites": [["Y", "4a", 0, 0, 0], ["O", "4c", 0.25, 0.25, 0.25], ["F", "4d", 0.75, 0.75, 0.75]], "relaxed_in": "r²SCAN", "starting_structure": "a calculated one from the Materials Project", "slab": {"atoms": 21, "thickness_A": 21.8, "surface_cell": {"a": 3.81, "b": 3.81, "gamma": 120.0}}}, "ground_state": {"method": "r²SCAN", "program": "dft", "energy_above_hull_meV_per_atom": 47, "magnetic_order": "none"}, "notes_on_the_results": {"notes": ["As cut, the slab has an electric field inside, from a polar cut or from charge that passes between its sides, and it wasn't relaxed. Another termination of this face needn't have one. Such a field tilts a slab's levels, and makes its energy depend on its thickness. So its figures are unreliable, and none is given as a value.", "The remaining notes are on the crystal's structure and ground state.", "The crystal lies 47 meV per atom above another structure of this formula, a measured one (COD 2106385) in space group R-3m."], "on_the_method": {"known_error": "None applies, since it gives no value."}}, "run_times": {"this_property": ["The learned potential PET-OMat, first guess at the structure, which DFT may not use (3 atoms): 8 s on 4 vCPUs (AMD EPYC).", "The learned potential PET-OMat, screening and relaxations of candidate slabs, 5 runs (at most 128 atoms): from 19 s (1 face) to 2.5 min (7 faces) on 16 vCPUs, summing to 6.7 min.", "r²SCAN relaxation in a fixed cell, 6 runs (cell with vacuum): from 11 s (24 atoms, 15 k-points, 6 steps) to 63 s (90 atoms, 6 k-points, 7 steps) on 16 vCPUs (AMD EPYC), summing to 3.0 min.", "r²SCAN single point, 14 runs: from 6 s (3 atoms, 312 k-points) to 39 s (48 atoms, 8 k-points, cell with vacuum) on 4 vCPUs (AMD EPYC), summing to 3.9 min.", "r²SCAN single point, 16 runs: from 12 s (60 atoms, 4 k-points, cell with vacuum) to 5.4 min (84 atoms, 72 k-points, cell with vacuum) on 16 vCPUs (AMD EPYC), summing to 18 min.", "r²SCAN single point with band energies, 3 runs (cell with vacuum): from 26 s (33 atoms, 24 k-points, bands at 33 k-points) to 97 s (90 atoms, 6 k-points, bands at 17 k-points) on 16 vCPUs (AMD EPYC), summing to 3.1 min.", "r²SCAN single point with band energies, 2 runs (3 atoms, bands at 1 k-point): 4 s (5×5×5 k-mesh) and 4 s (6×6×6 k-mesh) on 4 vCPUs (AMD EPYC).", "HSE06 single point with band energies (3 atoms, 5×5×5 k-mesh, bands at 5 k-points): 7 s on 16 vCPUs (AMD EPYC).", "HSE06 single point, 3 runs (cell with vacuum): from 29 s (24 atoms, 12 k-points) to 1.8 min (48 atoms, 8 k-points) on 16 vCPUs (AMD EPYC), summing to 3.3 min.", "Together these used 9.4 vCPU-hours.", "These runs were for 7 cuts of its faces together."]}}